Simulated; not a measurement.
{"formula": "LiTaO3", "space_group": "P4/mbm", "property": "electric field gradients and quadrupole couplings", "method": {"name": "r²SCAN", "program": "dft", "known_error": "In our tests on 74 crystals, 83 quadrupole couplings of various elements lay typically 10% from the measured ones, and within 25% four times in five, though small ones can be far off."}, "notes": ["The gradients are for atoms at rest. Vzz is the tensor's principal value of largest size. A coupling is the size of eQVzz/h, for the isotope's tabulated quadrupole moment Q (Stone, IAEA, INDC(NDS)-0833, 2021). A site's number counts its element's sites in the structure's order.", "Spin–orbit coupling is left out, which can move the gradients at and beside Ta. In our tests it moved some heavy elements' by next to nothing, and Bi's in Bi₂Se₃ by over half.", "The remaining notes are on the crystal's structure and ground state.", "The gap in r²SCAN is typically 20 to 30% too narrow, by our tests.", "With spin–orbit coupling a gap in r²SCAN is usually too narrow, so it needn't be nearer the real one than the gap without."], "caution": "Some of these results are doubtful; see the notes after them.", "structure": {"cell": {"a": 5.379, "c": 3.916}, "sites": [["Li", "2c", 0, 0.5, 0.5], ["Ta", "2a", 0, 0, 0], ["O", "2b", 0, 0, 0.5], ["O", "4g", 0.1785, 0.6785, 0]], "relaxed_in": "r²SCAN", "starting_structure": "a calculated one from the Alexandria database"}, "values": {"sites": {"Li": {"Vzz_1e21_V_per_m2": 0.157, "asymmetry": 0.73, "Vzz_axis": "at right angles to c", "isotope": "7Li", "quadrupole_coupling_size_MHz": 0.152, "highest_NQR_line_MHz": 0.082}, "Ta": {"Vzz_1e21_V_per_m2": -4.09, "asymmetry": 0.0, "isotope": "181Ta", "quadrupole_coupling_size_MHz": 314, "highest_NQR_line_MHz": 67.2}, "O1": {"Vzz_1e21_V_per_m2": 0.63, "asymmetry": 0.0, "isotope": "17O", "quadrupole_coupling_size_MHz": 0.387, "highest_NQR_line_MHz": 0.116}, "O2": {"Vzz_1e21_V_per_m2": 1.24, "asymmetry": 0.95, "isotope": "17O", "quadrupole_coupling_size_MHz": 0.767, "highest_NQR_line_MHz": 0.204}}}, "ground_state": {"method": "r²SCAN", "program": "dft", "energy_above_hull_meV_per_atom": 104, "magnetic_order": "none"}, "notes_on_the_results": {"notes": ["Where the asymmetry is near 1, Vzz's sign and axis say little.", "The remaining notes are on the crystal's structure and ground state.", "The crystal lies 104 meV per atom above another structure of this formula, a measured one (COD 2101846) in space group R3c."]}, "run_times": {"this_property": ["r²SCAN single point with electric field gradients (10 atoms, 320 k-points): 10 s on 4 vCPUs (Intel Xeon)."]}}